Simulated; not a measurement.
{"formula": "Ca3Pt7Si2", "space_group": "R-3m", "property": "electric field gradients and quadrupole couplings", "method": {"name": "r²SCAN", "program": "dft", "known_error": "These runs use's own PAW data, which differ from the ground state's."}, "notes": ["The gradients are for atoms at rest. Vzz is the tensor's principal value of largest size. A coupling is the size of eQVzz/h, for the isotope's tabulated quadrupole moment Q (Stone, IAEA, INDC(NDS)-0833, 2021). A site's number counts its element's sites in the structure's order.", "Spin–orbit coupling is left out, which can move the gradients at and beside Pt. In our tests it moved some heavy elements' by next to nothing, and Bi's in Bi₂Se₃ by over half."], "caution": "Some of these results are doubtful; see the notes after them.", "structure": {"cell": {"a": 5.545, "c": 24.317}, "sites": [["Ca", "3a", 0, 0, 0], ["Ca", "6c", 0, 0, 0.1419], ["Pt", "3b", 0, 0, 0.5], ["Pt", "18h", 0.1672, 0.8328, 0.2594], ["Si", "6c", 0, 0, 0.3325]], "relaxed_in": "r²SCAN", "starting_structure": "a guess, made by putting other elements into another crystal's structure, and relaxing or resizing it with learned potentials"}, "values": {"sites": {"Ca1": {"Vzz_1e21_V_per_m2": 1.38, "asymmetry": 0.0, "isotope": "43Ca", "quadrupole_coupling_size_MHz": 1.36, "highest_NQR_line_MHz": 0.292}, "Ca2": {"Vzz_1e21_V_per_m2": 0.24, "asymmetry": 0.0, "isotope": "43Ca", "quadrupole_coupling_size_MHz": 0.237, "highest_NQR_line_MHz": 0.051}, "Pt1": {"Vzz_1e21_V_per_m2": -19.1, "asymmetry": 0.0, "Vzz_axis": "along c"}, "Pt2": {"Vzz_1e21_V_per_m2": -17.3, "asymmetry": 0.22, "Vzz_axis": "at 35° to its shortest bond (to Si)"}, "Si": {"Vzz_1e21_V_per_m2": -3.31, "asymmetry": 0.0}}}, "ground_state": {"method": "r²SCAN", "program": "dft", "energy_above_hull_meV_per_atom": 16, "magnetic_order": "none"}, "notes_on_the_results": {"notes": ["By Löwdin's projections in the DFT code, Pt1's d orbitals hold 9.09 electrons, and dxy + dx²−y² − (dxz + dyz)/2 − dz² is +0.12, with z along the axis of Vzz; Pt2's d orbitals hold 9.02 electrons, and dxy + dx²−y² − (dxz + dyz)/2 − dz² is +0.13, with z along the axis of Vzz. These counts move charge from anions to cations, so they compare only between sites with like neighbours, and to about 0.03 electron. A positive imbalance makes Vzz more positive, but uneven p orbitals, which aren't counted, often outweigh it.", "The gradient at Pt1 and Pt2 is what is left of large parts that cancel.", "At Ca1, Ca2 and Si, a coarser mesh of k-points may change the gradient by up to a quarter, or by 0.04 × 10²¹ V/m² where it is small.", "We haven't compared a gradient at Pt1 and Pt2 with measurement, so the known error doesn't cover it."]}, "run_times": {"this_property": ["r²SCAN single point with electric field gradients (12 atoms, 1,323 k-points): 72 s on 4 vCPUs (Intel Xeon).", "r²SCAN single point with electric field gradients on a coarser k-mesh as a check (12 atoms, 450 k-points): 20 s on 4 vCPUs (Intel Xeon).", "r²SCAN single point (12 atoms, 450 k-points): 28 s on 4 vCPUs (AMD EPYC).", "Together these used 8.0 vCPU-minutes."]}}